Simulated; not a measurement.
{"formula": "Sn3O4", "space_group": "P4_2/mbc", "property": "relaxed structure and formation energy", "method": {"name": "r²SCAN", "program": "our DFT code", "known_error": "On oxides and halides in our tests, it missed measured formation enthalpies by 0.07 eV per atom and volumes by 1% on average. Its competing phases and elements may have used any of our builds. Put on one zero, their energies agreed within 0.13 meV per atom in nine of ten, but about one magnetic run in fifty ended in another state."}, "notes": ["A learned potential took the relaxation's first steps, and DFT finished it. No distortion of lower symmetry was looked for, except any that an order of spins or orbitals brings, so the crystal may be unstable against one.", "The values with spin–orbit coupling rest on a further run, with no atom moved. All the others leave it out. In our tests on six compounds, our DFT code and VASP differed by 0.01 eV per atom on average in the coupling's effect on the formation energy.", "The hull is built from a list of measured and predicted phases of these elements, in the same method. Most of those were relaxed by a learned potential and then loosely by DFT, which in a few left the potential's cell as it was.", "A label such as Sn1 counts that element's sites, in the structure's order.", "The formation energy is relative to grey Sn and O₂ molecules.", "The gap in r²SCAN is typically 20 to 30% too narrow, by our tests."], "values": {"formation_energy_eV_per_atom": -1.565, "energy_above_hull_meV_per_atom": 38, "cohesive_energy_eV_per_atom": 4.59, "band_gap_eV": 1.85, "gap_is_direct": false, "least_direct_gap_eV": 1.94, "density_g_per_cm3": 5.96, "volume_Å3_per_atom": 16.73, "magnetic_order": "none", "formation_energy_with_spin_orbit_eV_per_atom": -1.554, "band_gap_with_spin_orbit_eV": 1.84, "least_direct_gap_with_spin_orbit_eV": 1.92, "dimensions_of_bonding": 3, "is_polar": false, "nearest_neighbours_Å": {"Sn–O": 2.07}, "neighbours": {"Sn1": "6 O (2 at 2.07 and 4 at 2.08 Å) [SnO₆ octahedron, angles 83 to 97°]", "Sn2": "4 O (2 at 2.13, 1 at 2.21 and 1 at 2.82 Å) [SnO₃ trigonal pyramid]", "O1": "3 Sn (1 at 2.07 and 2 at 2.13 Å)", "O2": "4 Sn (2 at 2.08, 1 at 2.21 and 1 at 2.82 Å)"}, "shortest_distances_of_other_pairs_Å": {"Sn–Sn": 3.11}, "lowest_mixture_of_other_formulas": [{"formula": "SnO2", "space_group": "P4_2/mnm", "share_of_atoms": 0.857, "formation_energy_eV_per_atom": -1.869, "structure_is_from": "the Materials Project"}, {"formula": "Sn", "share_of_atoms": 0.143}], "energy_above_that_mixture_meV_per_atom": 38}, "measured": ["Measured on Sn3O4 (phase not stated): band gap 2.9 eV (approximate value).", "Measured on Sn3O4 (phase not stated): optical gap 2.62 eV (hydrothermally grown microspheres)."], "structure": {"cell": {"a": 8.678, "c": 6.222}, "sites": [["Sn", "4d", 0, 0.5, 0.25], ["Sn", "8h", 0.1482, 0.1657, 0], ["O", "8g", 0.3314, 0.8314, 0.25], ["O", "8h", 0.1002, 0.6246, 0]], "relaxed_in": "r²SCAN", "before_relaxation": {"source": "a guess, made by putting other elements into another crystal's structure, and relaxing or resizing it with learned potentials", "space_group": "P4_2/mbc", "cell": {"a": 8.683, "c": 6.236}, "sites": [["Sn", "4d", 0, 0.5, 0.25], ["Sn", "8h", 0.1492, 0.1649, 0], ["O", "8g", 0.3313, 0.8313, 0.25], ["O", "8h", 0.1005, 0.6243, 0]]}}, "notes_on_the_results": {"notes": ["Through its 6 O, Sn1 shares edges with 6 Sn, and corners with 4 Sn (Sn–O–Sn 120°). Through its 4 O, Sn2 shares edges with 2 Sn, and corners with 6 Sn (Sn–O–Sn 120 to 131°).", "Another structure of this formula, one built by analogy with a form of Pb₃O₄, in space group Pbam, is level with the crystal, and has nearly the same volume.", "The relaxed crystal is itself among the listed phases, one built by analogy with a form of Pb₃O₄.", "No moments survive from a start with parallel spins.", "The band gap is indirect, from M to Γ. The least direct gap lies at Γ."]}, "run_times": {"relaxation_and_ground_state": ["The learned potential PET-MAD, first guess at the structure, which DFT may not use (28 atoms): 8 s on 4 vCPUs (AMD EPYC).", "Our DFT code, r²SCAN single point, 3 runs (28 atoms): from 7 s (16 k-points) to 29 s (24 k-points, spin-polarised) on 4 vCPUs, summing to 55 s.", "Our DFT code, r²SCAN relaxation (28 atoms, 24 k-points, 5 steps): 10 s on 16 vCPUs (AMD EPYC).", "Our DFT code, r²SCAN single point with band energies, 2 runs (28 atoms, 24 k-points): 9 s (bands at 22 k-points) and 17 s (bands at 59 k-points) on 16 vCPUs (AMD EPYC).", "Our DFT code, r²SCAN+SOC single point with band energies, 2 runs (28 atoms, 16 k-points, bands at 12 k-points): 22 to 23 s each on 16 vCPUs (AMD EPYC).", "Together these used 26 vCPU-minutes."]}}